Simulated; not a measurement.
{"molecule": "CrF5", "what": "How chromium pentafluoride ionises, takes up an electron and breaks into ions, in the gas", "formula": "CrF5", "about": "Each species is calculated as one molecule in vacuum, in its lowest form found. Molecules are chosen to fill series, and some have never been made.", "series": ["The ions of MF5, in the gas", "The ions of CrFₙ, in the gas", "Ions by the loss of F from MF5, in the gas", "Ions by the loss of F from CrFₙ, in the gas"], "method": {"program": "PySCF 2.15.1, with density fitting. Our own code converges most of its orbitals, by direct minimisation, moves the atoms, and does some of its sums in a faster order.", "structures": "Relaxed in ωB97X-D3(BJ) and def2-TZVP (def2-SVP on C and H past 12 atoms), with core potentials beyond Kr, and with diffuse s and p functions for an anion. Differences of its forces gave the harmonic vibrations. Hirshfeld's charges and spins rest on spherical, spin-restricted Hartree–Fock atoms in their ground configurations, with fractional fillings.", "search": "A neutral's shapes, conformers and spins were searched with the learned potential OrbMol-v2, and then with DFT. Each ion was relaxed in its likely spins, first in def2-SVP, from the neutral's structure, from forms that the potential proposed and, with up to 8 atoms, from stretched and bent ones. It's the lowest form that any start reached, even if its bonds changed. Other isomers weren't searched for, and may lie lower.", "energies": "Differences of single points on those structures, with all electrons and scalar relativity (X2C), in x2c-TZVPPall with diffuse s, p and d functions (on H, x2c-TZVPall with a diffuse s). Each electronic state is the lowest found in ωB97X-D3(BJ), and the other methods start from it. Open shells are unrestricted, and so is a singlet where that was found to lower it. The main method is ωB97M-V, whose VV10 term is added after convergence, and B2GP-PLYP is a double hybrid. Each species has the spin that is lowest in ωB97M-V, unless all three other functionals put another lower. PBE0, and r²SCAN more so, tend to spread a hole or an extra electron too widely, which makes such ions too stable. An anion counts only if it holds its electron, in ωB97M-V and at its own structure, since the energy of one that doesn't depends on the basis.", "CCSD(T)": "On BHandHLYP's determinant of the same state, in x2c-QZVPPall with diffuse s to f functions (on H, x2c-TZVPPall with diffuse s and p). The empty orbitals are cut to the natural ones with fillings over about 10⁻⁴, and MP2 adds the rest. The valence is correlated, with the outer core of groups 1 to 12 and the filled d shell of groups 13 and 14. It isn't extrapolated to a complete basis.", "shared_terms": "Every method's value includes the same spin–orbit shift, from two-component X2C with Boettger's screening, in a split-valence basis, with 30% exact and 70% non-collinear Slater exchange, whose spin part is scaled where a transition metal's spin would otherwise change. In tests that scaling itself lowered a state by up to 0.14 eV (2% of an ionisation energy), and which states had it isn't recorded. The shift can also miss much of a degenerate level's lowering, which matters most in small radicals of heavy metals. Adiabatic values and thresholds are for 0 K, with the same unscaled zero-point energies. Vertical ones have none. An affinity is positive where the anion lies below the neutral.", "neutrals_whose_search_was_refined_in_PBE0-D3(BJ)_in_dft": ["CrF4"]}, "checks_against_measurements": ["On 24 measured vertical ionisation energies of transition metals' compounds (d⁰ and d¹⁰ halides and oxides, metallocenes and two carbonyls), ωB97M-V is off by a mean of 0.22 eV (2.3%), which passes the limit of 5% that was set beforehand, as do its trends. It had no case like this one, so this counts as unchecked.", "On 23 measured adiabatic ionisation energies of transition metals' compounds (small oxides, carbonyls, Cp compounds and three monofluorides), ωB97M-V is off by a mean of 0.22 eV (2.9%), which passes the limit of 5% that was set beforehand, as do its trends. It had no case like this one, so this counts as unchecked.", "On 36 measured adiabatic electron affinities of transition metals' compounds (mostly oxides and carbonyls, with only two halides), ωB97M-V is off by a mean of 0.20 eV (9.8%), which passes the limit of 12% that was set beforehand, as do its trends. It had no case like this one, so this counts as unchecked.", "On 14 measured vertical detachment energies (two thirds of them of metal halides' closed-shell anions), ωB97M-V is off by a mean of 0.13 eV (2.7%), but that is too few to judge. It gave no value for 1 more. Its mean signed error is -2.0%, and its largest is 0.22 eV. Its differences between related molecules are 17% off, and 5 of the 5 that are clearly not zero have the right sign. The other methods' mean errors are PBE0-D3(BJ) 11.1% on 14, r²SCAN-D4 15.0% on 14, B2GP-PLYP-D3(BJ) 5.4% on 14, CCSD(T) 1.2% on 14.", "On 16 measured thresholds of dissociative ionisation (of halomethanes, three hydrides and three carbonyls), ωB97M-V is off by a mean of 0.25 eV (2.1%), which passes the limit of 3% that was set beforehand, as do its trends. It had no case like this one, so this counts as unchecked.", "Vertical affinities and the other thresholds have no check of their own."], "check_of_the_search": "120 of these molecules, of up to 25 atoms, were drawn at random and calculated again from other starts, with twice the search. Of 63 main-group ones, 59 kept their ionisation energies and adiabatic affinity within 0.05 eV (about 0.5% of an ionisation energy), and in 1 a value changed by over 0.2 eV or only one search found the ion. Of 57 with a transition metal, 54 kept their ionisation energies and adiabatic affinity within 0.05 eV (about 0.5% of an ionisation energy), and in none a value changed by over 0.2 eV or only one search found the ion.", "check_in_a_second_code": "Psi4 1.11 repeated ωB97M-V's single points for 56 small molecules drawn at random, from its own first guess and with no search for the electronic state. Of 99 adiabatic ionisation energies and affinities, 88 agree within 0.02 eV (about 0.2% of an ionisation energy, or 1% of an affinity), and 9 differ by over 0.1 eV. In 8 of those Psi4's total energies are the higher, as they would be if it stopped in a higher state. The median difference is 0.3 meV. ", "doubts": ["Some of these results are doubtful; see the notes after them."], "ionisation": {"vertical_ionisation_energy": {"eV": {"ωB97M-V": 13.25, "PBE0-D3(BJ)": 12.98, "r²SCAN-D4": 12.0, "B2GP-PLYP-D3(BJ)": 11.44, "CCSD(T)": 12.35}, "agreement": "They agree on its sign, and span 1.81 eV (14% of ωB97M-V's).", "of_which_eV": {"spin–orbit": 0.0}}, "adiabatic_ionisation_energy": {"the_ion_is": "loosely held pieces", "eV": {"ωB97M-V": 13.04, "PBE0-D3(BJ)": 13.03, "r²SCAN-D4": 13.2, "B2GP-PLYP-D3(BJ)": 12.97, "CCSD(T)": 13.06}, "agreement": "They agree on its sign, and span 0.23 eV (2% of ωB97M-V's).", "of_which_eV": {"zero-point": -0.04, "spin–orbit": 0.0}}, "the_ion's_relaxation_from_the_neutral's_structure_in_ωB97M-V_eV": -0.16, "the_orbital_that_is_emptied_in_ωB97M-V": {"percent_on": {"Cr 3d": 57, "F 2p": 36, "beyond the free atoms' filled and partly filled shells": 7}, "rms_radius_Å": 1.1, "without_that_electron_it_is_a": "singlet"}, "notes": ["CrF5⁺ has 1 stretched or broken Cr–F bond (2.75 Å). Without the long bond, its pieces are CrF4 (Hirshfeld charge +0.90) and F (Hirshfeld charge +0.11).", "A spectrum is unlikely to show the adiabatic value, since that form is so unlike the neutral, and a barrier may lie between them."]}, "attachment": {"vertical_electron_affinity": {"eV": {"ωB97M-V": 5.26, "PBE0-D3(BJ)": 5.01, "r²SCAN-D4": 4.24, "B2GP-PLYP-D3(BJ)": 4.65, "CCSD(T)": 5.05}, "agreement": "They agree on its sign, and span 1.02 eV (19% of ωB97M-V's).", "of_which_eV": {"spin–orbit": -0.01}}, "adiabatic_electron_affinity": {"eV": {"ωB97M-V": 5.77, "PBE0-D3(BJ)": 5.48, "r²SCAN-D4": 4.8, "B2GP-PLYP-D3(BJ)": 5.16, "CCSD(T)": 5.5}, "agreement": "They agree on its sign, and span 0.97 eV (17% of ωB97M-V's).", "of_which_eV": {"zero-point": 0.03, "spin–orbit": -0.01}}, "anion's_vertical_detachment_energy": {"eV": {"ωB97M-V": 6.25, "PBE0-D3(BJ)": 5.94, "r²SCAN-D4": 5.09, "B2GP-PLYP-D3(BJ)": 5.49, "CCSD(T)": 5.88}, "agreement": "They agree on its sign, and span 1.16 eV (19% of ωB97M-V's).", "of_which_eV": {"spin–orbit": -0.02}}, "the_ion's_relaxation_from_the_neutral's_structure_in_ωB97M-V_eV": -0.47, "the_extra_electron's_orbital_in_the_relaxed_anion_in_ωB97M-V": {"percent_on": {"Cr 3d": 60, "F 2p": 32, "beyond the free atoms' filled and partly filled shells": 7}, "rms_radius_Å": 1.2, "without_that_electron_it_is_a": "doublet"}}, "breaking": {"a_threshold_is": "The least energy that an electron has to bring, for two parts at rest in their lowest forms. An ion can appear later than that, since no barrier or rate of breaking is calculated, and attachment happens only at the molecule's resonances, which aren't calculated either. A negative threshold means that the step gives out energy. To break a bond into neutrals or an ion pair, an electron usually has to excite the molecule first, which can take several eV more than the energy given. Only the breaks that are listed were calculated, and another, such as one within a ligand or the loss of H2 or HX, may need less.", "breaks": [{"parts": [{"species": "CrF4", "name": "chromium tetrafluoride", "spins": {"CrF4": "triplet", "CrF4⁺": "doublet", "CrF4⁻": "quartet"}, "in_ωB97M-V_eV": {"adiabatic ionisation energy": 12.22, "adiabatic electron affinity": 3.47}}, {"species": "F", "name": "fluorine atom", "spins": {"F": "doublet", "F⁺": "triplet", "F⁻": "singlet"}, "in_ωB97M-V_eV": {"adiabatic ionisation energy": 17.43, "adiabatic electron affinity": 3.34}}], "thresholds": [{"bond dissociation energy at 0 K": "CrF5 → CrF4 + F", "eV": {"ωB97M-V": 0.98, "PBE0-D3(BJ)": 1.14, "r²SCAN-D4": 2.01, "B2GP-PLYP-D3(BJ)": 1.56, "CCSD(T)": 1.35}, "agreement": "They agree on its sign, and span 1.03 eV (105% of ωB97M-V's).", "of_which_eV": {"zero-point": -0.09, "spin–orbit": 0.0}}, {"dissociative ionisation": "e⁻ + CrF5 → CrF4⁺ + F + 2 e⁻", "eV": {"ωB97M-V": 13.2, "PBE0-D3(BJ)": 13.17, "r²SCAN-D4": 13.39, "B2GP-PLYP-D3(BJ)": 13.11, "CCSD(T)": 13.21}, "agreement": "They agree on its sign, and span 0.28 eV (2% of ωB97M-V's).", "of_which_eV": {"zero-point": -0.05, "spin–orbit": 0.0}, "dissociation_energy_of_CrF5⁺_into_these_in_ωB97M-V_eV": 0.15}, {"dissociative ionisation": "e⁻ + CrF5 → CrF4 + F⁺ + 2 e⁻", "eV": {"ωB97M-V": 18.41, "PBE0-D3(BJ)": 18.57, "r²SCAN-D4": 19.54, "B2GP-PLYP-D3(BJ)": 18.93, "CCSD(T)": 18.68}, "agreement": "They agree on its sign, and span 1.13 eV (6% of ωB97M-V's).", "of_which_eV": {"zero-point": -0.09, "spin–orbit": 0.0}, "dissociation_energy_of_CrF5⁺_into_these_in_ωB97M-V_eV": 5.36}, {"dissociative attachment": "e⁻ + CrF5 → CrF4⁻ + F", "eV": {"ωB97M-V": -2.49, "PBE0-D3(BJ)": -2.09, "r²SCAN-D4": -0.74, "B2GP-PLYP-D3(BJ)": -1.8, "CCSD(T)": -2.08}, "agreement": "They agree on its sign, and span 1.75 eV (70% of ωB97M-V's).", "of_which_eV": {"zero-point": -0.14, "spin–orbit": 0.0}, "dissociation_energy_of_CrF5⁻_into_these_in_ωB97M-V_eV": 3.28}, {"dissociative attachment": "e⁻ + CrF5 → CrF4 + F⁻", "eV": {"ωB97M-V": -2.36, "PBE0-D3(BJ)": -2.08, "r²SCAN-D4": -1.27, "B2GP-PLYP-D3(BJ)": -1.79, "CCSD(T)": -1.99}, "agreement": "They agree on its sign, and span 1.09 eV (46% of ωB97M-V's).", "of_which_eV": {"zero-point": -0.09, "spin–orbit": 0.01}, "dissociation_energy_of_CrF5⁻_into_these_in_ωB97M-V_eV": 3.41}, {"ion pair": "e⁻ + CrF5 → CrF4⁺ + F⁻ + e⁻", "eV": {"ωB97M-V": 9.86, "PBE0-D3(BJ)": 9.95, "r²SCAN-D4": 10.11, "B2GP-PLYP-D3(BJ)": 9.76, "CCSD(T)": 9.86}, "agreement": "They agree on its sign, and span 0.35 eV (4% of ωB97M-V's).", "of_which_eV": {"zero-point": -0.05, "spin–orbit": 0.01}}]}], "notes": ["In ωB97M-V the lowest dissociative ionisation here is e⁻ + CrF5 → CrF4⁺ + F + 2 e⁻, at 13.20 eV. It's the lowest in the other methods too.", "In ωB97M-V the lowest dissociative attachment here is e⁻ + CrF5 → CrF4⁻ + F, at -2.49 eV. Another is lower in r²SCAN-D4."]}, "structures": [{"species": "CrF5", "spin": "doublet", "⟨S²⟩_in_ωB97M-V": 0.76, "starts_relaxed": {"by the learned potential": 16, "by DFT": 6}, "in_ωB97X-D3(BJ)": {"parts": [{"part": "Cr", "count": 1, "Hirshfeld_charge_e": 0.92, "Hirshfeld_spin": 0.93}, {"part": "F", "count": 2, "distances_Å": {"Cr–F": 1.682}, "Hirshfeld_charge_e": -0.16, "Hirshfeld_spin": 0.01}, {"part": "F", "count": 2, "distances_Å": {"Cr–F": 1.734}, "Hirshfeld_charge_e": -0.23, "Hirshfeld_spin": 0.04}, {"part": "F", "count": 1, "distances_Å": {"Cr–F": 1.663}, "Hirshfeld_charge_e": -0.14, "Hirshfeld_spin": -0.03}], "angles_degrees": {"F–Cr–F": [89, 92, 117, 121, 122, 177]}, "zero_point_energy_eV": 0.344, "harmonic_wavenumbers_cm⁻¹": "85 103 277 294 332 342 355 623 748 756 781 854", "atoms_Å": "Cr 0.000 0.000 0.000; F -0.799 -0.666 1.323; F -1.534 0.280 -0.757; F 0.399 -1.047 -1.254; F 1.513 -0.373 0.759; F 0.375 1.620 -0.055"}}, {"species": "CrF5⁺", "spin": "singlet", "⟨S²⟩_in_ωB97M-V": 1.01, "spins_relaxed": ["singlet", "triplet"], "electronic_energies_of_other_low_spins_over_this_one_eV": {"triplet": {"ωB97M-V": 0.0, "PBE0-D3(BJ)": 0.0, "r²SCAN-D4": 0.0, "B2GP-PLYP-D3(BJ)": 0.0}}, "starts_relaxed": {"by the learned potential": 36, "by DFT": 15}, "in_ωB97X-D3(BJ)": {"parts": [{"part": "Cr", "count": 1, "Hirshfeld_charge_e": 1.08, "Hirshfeld_spin": -0.89}, {"part": "F", "count": 4, "distances_Å": {"Cr–F": 1.634}, "Hirshfeld_charge_e": -0.05, "Hirshfeld_spin": -0.03}, {"part": "F", "count": 1, "distances_Å": {"Cr–F": 2.752}, "Hirshfeld_charge_e": 0.11, "Hirshfeld_spin": 0.99}], "angles_degrees": {"F–Cr–F": [73, 74, 75, 103, 107, 108, 115, 116, 177]}, "zero_point_energy_eV": 0.302, "harmonic_wavenumbers_cm⁻¹": "36 58 92 117 214 224 251 286 829 900 907 962", "atoms_Å": "Cr 0.000 0.000 0.000; F -1.148 -0.635 0.974; F -2.437 0.547 -1.155; F -0.006 -0.869 -1.383; F 1.441 -0.243 0.731; F -0.041 1.616 -0.214"}}, {"species": "CrF5⁻", "spin": "triplet", "⟨S²⟩_in_ωB97M-V": 2.02, "spins_relaxed": ["singlet", "triplet"], "starts_relaxed": {"by the learned potential": 22, "by DFT": 14}, "in_ωB97X-D3(BJ)": {"parts": [{"part": "Cr", "count": 1, "Hirshfeld_charge_e": 0.68, "Hirshfeld_spin": 1.85}, {"part": "F", "count": 3, "distances_Å": {"Cr–F": 1.734}, "Hirshfeld_charge_e": -0.29, "Hirshfeld_spin": 0.01}, {"part": "F", "count": 2, "distances_Å": {"Cr–F": 1.833}, "Hirshfeld_charge_e": -0.41, "Hirshfeld_spin": 0.07}], "angles_degrees": {"F–Cr–F": [90, 120, 180]}, "zero_point_energy_eV": 0.31, "harmonic_wavenumbers_cm⁻¹": "142 147 262 285 287 287 289 523 604 670 754 755", "atoms_Å": "Cr 0.000 0.000 0.000; F -0.826 -0.634 1.387; F -1.610 0.329 -0.813; F 0.443 -1.053 -1.305; F 1.611 -0.331 0.810; F 0.383 1.689 -0.080"}}], "notes_on_the_results": {"doubts": ["ωB97M-V is 0.90 eV from CCSD(T) for the vertical ionisation energy (and over 0.35 eV for the anion's vertical detachment energy and 3 thresholds), so the main value is unsure.", "CCSD(T) is unsure, since its triples move it by 2.00 eV for e⁻ + CrF5 → CrF4⁻ + F (and over 0.6 eV for the adiabatic electron affinity, the vertical electron affinity, the anion's vertical detachment energy, the vertical ionisation energy and 3 more thresholds).", "The triplet of CrF5⁺ lies too close to its singlet to be sure of its spin.", "In ωB97M-V, CrF5⁺ is a mixture of spins (⟨S²⟩ is 1.01, against 0.00 for a pure singlet), and no energy is corrected for that.", "In r²SCAN-D4, B2GP-PLYP-D3(BJ) and CCSD(T) the adiabatic ionisation energy is above the vertical one, by up to 1.57 eV in electronic energy, which a method's own lowest structures and states couldn't give. These are single points on ωB97X-D3(BJ)'s, so at least one of the two values is poor there."]}, "run_times": ["search over shapes, conformers and spins, with the learned potential OrbMol-v2 (6 atoms): 18 s on 4 vCPUs (AMD EPYC).", "ωB97X-D3(BJ) relaxations of a neutral species, with its vibrations, and its single points in four functionals and with spin–orbit coupling, and its ions at that structure, its Hartree–Fock orbitals and its dipole in small fields, in PySCF, 3 runs (1 to 6 atoms): 14 to 1,559 s each on 4 vCPUs (AMD EPYC).", "CCSD(T) in a quadruple-zeta basis, in PySCF, 6 runs (6 atoms): 314 to 1,900 s each on 32 vCPUs (AMD EPYC, Intel Xeon).", "search over the ions' shapes, conformers and spins, with the learned potential OrbMol-v2, 2 runs (5 to 6 atoms): 21 to 53 s each on 4 vCPUs (AMD EPYC).", "ωB97X-D3(BJ) relaxations of a cation, with its vibrations, and its single points in four functionals and with spin–orbit coupling, in PySCF, 3 runs (1 to 6 atoms): 10 to 2,829 s each on 4 vCPUs (AMD EPYC).", "ωB97X-D3(BJ) relaxations of an anion, with its vibrations, and its single points in four functionals and with spin–orbit coupling, in PySCF, 3 runs (1 to 6 atoms): 13 to 1,788 s each on 4 vCPUs (AMD EPYC).", "CCSD(T) in a quadruple-zeta basis, in PySCF, 6 runs (5 atoms): 602 to 1,432 s each on 16 vCPUs (AMD EPYC, Intel Xeon).", "CCSD(T) in a quadruple-zeta basis, in PySCF, 3 runs (1 atoms): 7 to 8 s each on 4 vCPUs (AMD EPYC)."]}